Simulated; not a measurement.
{"formula": "MgCd4Te5", "space_group": "R3m", "property": "point defect", "of": {"defect": "Yb on Cd's site", "site_is_one_of": [["Cd", "3a", 0, 0, 0.1998], ["Cd", "3a", 0, 0, 0.3991], ["Cd", "3a", 0, 0, 0.6001], ["Cd", "3a", 0, 0, 0.7995]]}, "method": {"name": "r²SCAN+rVV10 supercell at one k-point, searched from several starting structures in PBEsol, corrected for its size, and set against HSE06's band edges", "program": "VASP 6.6.1, with our DFT code for the band edges and the permittivity, and pydefect 0.10.1 for the correction", "known_error": "Levels of a 4f shell weren't checked against measurement, but in r²SCAN Eu's lay 1.1 and 2.9 eV nearer the valence band, in two crystals, than an empirical model of spectra puts them; formation energies were 0.5 eV off for Schottky and Frenkel pairs, nearly all in halides, and a like calculation of neutral oxygen vacancies was 0.8 eV off."}, "notes": ["Charges from +2 to −2 were calculated, in a supercell of 70 atoms whose images lie 12.2 Å apart. There, at one mean-value k-point, away from Γ, VASP relaxed 17 defect structures with PBEsol, and then, with r²SCAN+rVV10, the best at each charge that the defect held. A relaxation stops, often at its first step in the second functional, once it is predicted to gain under 4 meV more in the first or 8 meV in the second, and that gain is counted. One that runs out of steps may have up to 50 meV left. The size correction (after Kumagai and Oba) uses a static permittivity of 9.6 to 9.8 by axis. Of the four sites that Cd has, only three were calculated.", "An electron that might trap itself beside it wasn't sought. Only the nearest neighbours are listed, so longer bonds may be left out.", "The remaining notes are on the crystal's structure and ground state.", "The gap in r²SCAN+rVV10 is typically 20 to 30% too narrow, by our tests.", "With spin–orbit coupling a gap in r²SCAN+rVV10 is usually too narrow, so it needn't be nearer the real one than the gap without."], "caution": "Some of these results are doubtful; see the notes after them.", "structure": {"cell": {"a": 4.601, "c": 56.287}, "sites": [["Mg", "3a", 0, 0, 0], ["Cd", "3a", 0, 0, 0.1998], ["Cd", "3a", 0, 0, 0.3991], ["Cd", "3a", 0, 0, 0.6001], ["Cd", "3a", 0, 0, 0.7995], ["Te", "3a", 0, 0, 0.1496], ["Te", "3a", 0, 0, 0.3488], ["Te", "3a", 0, 0, 0.5499], ["Te", "3a", 0, 0, 0.7493], ["Te", "3a", 0, 0, 0.9504]], "relaxed_in": "r²SCAN+rVV10", "starting_structure": "a calculated one from the Alexandria database"}, "values": {"stable_charges": null, "transition_levels": null, "formation_energy_with_fermi_level_at_valence_band_top_eV": null, "formation_energy_with_fermi_level_in_mid_gap_eV": null}, "ground_state": {"method": "r²SCAN+rVV10", "program": "our DFT code", "energy_above_hull_meV_per_atom": 1, "magnetic_order": "none"}, "notes_on_the_results": {"notes": ["The band edges are HSE06's, by our DFT code, 1.8 eV apart. Aligned by the mean electrostatic potential, HSE06's valence-band top lies 0.23 eV below r²SCAN+rVV10's, and its conduction-band bottom 0.16 eV above r²SCAN+rVV10's, whose gap is 1.39 eV with the supercell's settings. These values leave out spin–orbit coupling, which narrows the ground state's gap by 0.26 eV. Unless it is said below, a deep level stays put while those edges move, so its depth changes by that edge's shift.", "The defect's levels aren't settled, since at a charge of +2, +1, −1 and −2 a run didn't finish or didn't settle.", "The study goes on without counting those runs of the defect, so none of the numbers below is settled. That leaves no calculated state at a charge of +2, +1, −1 and −2, though one there may be stable. It may lie far lower, so any formation energy below may be far too high, and any charge beyond those that were calculated is a guess. The states that are counted give no level in the gap.", "At a charge of 0, it has 4 Te at 2.97 Å, where Cd had 4 Te at 2.82 Å.", "Formation energy, not settled: 1.05 eV with the Fermi level in mid-gap (1.05 eV at the valence-band top and 1.05 eV at the conduction-band bottom), under the conditions of growth that favour the defect most, with chemical potentials, counted from the elements at 0 K, of −2.65 eV for Yb and 0.00 eV for Cd, in equilibrium with solid CdTe from the Materials Project and solid YbTe from the Materials Project. These energies put the crystal 1 meV per atom above its competing phases of other formulas, which is within the functional's error, so it is taken as level with them, which narrows the chemical potentials' range or fixes them.", "At a charge of +2, +1, 0, −1 and −2 at least one starting structure didn't settle, or rearranged the whole cell, and is left out. It didn't settle on every site, so a lower one may have been missed. Where Yb has a partly filled d or f shell, its levels are less sure, since r²SCAN misplaces such a shell. Spin–orbit coupling is left out, though it is strong in the f shell of Yb. Not every starting structure settled in the search for a distortion that traps a hole at a charge of 0, so a lower state at a charge of +1 may have been missed."]}, "run_times": {"this_property": ["Our DFT code, r²SCAN single point, 2 runs (10 atoms): 10 s (25 k-points) and 19 s (128 k-points) on 4 vCPUs (AMD EPYC).", "Our DFT code, r²SCAN single point with band energies, 3 runs (10 atoms): from 15 s (25 k-points, bands at 7 k-points) to 30 s (64 k-points, bands at 4 k-points) on 4 vCPUs, summing to 71 s.", "Our DFT code, HSE06 single point (10 atoms, 49 k-points): 62 s on 16 vCPUs (AMD EPYC).", "Our DFT code, r²SCAN DFPT Γ-point phonons, permittivity and Born charges with their ground state (10 atoms, 100 k-points, further k-points of its own for the field's response): 2.1 min on 16 vCPUs (AMD EPYC).", "pydefect, finite-size charge corrections, 6 runs: 2 to 3 s each on 4 vCPUs (AMD EPYC), summing to 16 s.", "Its runs, timed or not, include those on the perfect crystal, and any on an element, but not those behind its hull of competing phases."]}}